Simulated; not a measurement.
{"formula": "Zr3RhPt2Al3", "space_group": "P-62m", "property": "Bader charges", "method": {"name": "r²SCAN, with Bader's analysis of the density", "program": "our DFT code", "known_error": "In our tests on over 100 crystals, our DFT code's and VASP's mean charges of an element differed by 0.01 e in the median, and by about 0.3 e at most, in perchlorates, where our DFT code's match a calculation with all the electrons."}, "notes": ["A Bader charge is not an oxidation state: in a salt it's usually smaller, and in an alloy it also counts how the atoms share the space.", "Our own script averages the atoms' charges, and gives any maximum of the density on a bond between two like atoms of a non-metal or metalloid to those atoms.", "Electrons between the atoms, as in an electride, count as an atom's unless the density has a maximum there.", "The values leave out spin–orbit coupling."], "structure": {"cell": {"a": 7.042, "c": 3.685}, "sites": [["Zr", "3f", 0.4061, 0, 0], ["Rh", "1a", 0, 0, 0], ["Pt", "2d", "1/3", "2/3", 0.5], ["Al", "3g", 0.7501, 0, 0.5]], "relaxed_in": "r²SCAN", "starting_structure": "a calculated one from the Open Quantum Materials Database"}, "values": {"mean_charges_e": {"Zr": 1.71, "Rh": -3.5, "Pt": -3.01, "Al": 1.46}, "mean_basin_volumes_Å3": {"Zr": 13.8, "Rh": 30.3, "Pt": 29.8, "Al": 9.0}}, "ground_state": {"method": "r²SCAN", "program": "our DFT code", "energy_above_hull_meV_per_atom": 0, "magnetic_order": "none"}, "run_times": {"this_property": ["Our DFT code, r²SCAN single point with Bader charges (9 atoms, 686 k-points): 29 s on 4 vCPUs (AMD EPYC)."]}}